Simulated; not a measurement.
{"formula": "RaMnO3", "space_group": "P6_3/mmc", "property": "band gap", "method": {"name": "HSE06, without phonons or spin–orbit coupling, but for the values that name the coupling", "program": "dft", "known_error": "In our tests on 44 magnetic insulators of 3d metals, HSE06 missed the measured gap, mostly an edge of absorption, by 0.7 eV on average, and was usually too wide."}, "notes": ["Whether the gap is direct is judged in the zone of the magnetic cell, which is twice as large as the crystal's primitive cell and folds its bands.", "Excitations within a partly filled d shell can absorb light far below this gap.", "That is with the moments along c, and is only an estimate, since a magnet's band edges may be other states in the two methods.", "The remaining notes are on the crystal's structure and ground state.", "Nearly all the compounds of Ra from which the hull is built are copies of like elements' compounds, so a missing competing phase is likelier than usual.", "r²SCAN+U can choose the wrong magnetic order, or give one to a crystal that really has none."], "structure": {"cell": {"a": 5.861, "c": 4.868}, "sites": [["Ra", "2c", "1/3", "2/3", 0.25], ["Mn", "2a", 0, 0, 0], ["O", "6h", 0.8554, 0.7108, 0.25]], "relaxed_in": "r²SCAN+U (U = 1.7 eV on Mn)", "starting_structure": "a guess, made by putting other elements into another crystal's structure, with its cell estimated from like compounds, by learned potentials and a fit to DFT's volumes"}, "values": {"band_gap_eV": 3.95, "gap_type": "direct", "least_direct_gap_eV": 3.95, "band_gap_with_spin_orbit_eV": 3.95, "sizes_of_the_largest_moments_within_atomic_spheres_μB": {"Mn": 2.59}}, "ground_state": {"method": "r²SCAN+U", "program": "dft", "energy_above_hull_meV_per_atom": 0, "band_gap_eV": 2.81, "band_gap_with_spin_orbit_eV": 2.81, "magnetic_order": "antiferromagnetic"}, "notes_on_the_results": {"notes": ["Spin–orbit coupling doesn't change the gap in r²SCAN+U on this structure, and so is taken not to change HSE06's.", "The remaining notes are on the crystal's structure and ground state.", "The crystal's relaxation began in space group P6_3mc with 10 atoms in the primitive cell, and ended within 0.03 Å of the higher symmetry of space group P6_3/mmc."]}, "run_times": {"this_property": ["HSE06 single point with band energies (20 atoms, 24 k-points, bands at 4 k-points, spin-polarised): 70 s on 32 vCPUs (Intel Xeon)."]}}